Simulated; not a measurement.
{"formula": "CmPt2", "space_group": "Fd-3m", "property": "Bader charges", "method": {"name": "r²SCAN, with Bader's analysis of the density", "program": "our DFT code", "known_error": "In our tests on over 100 crystals, our DFT code's and VASP's mean charges of an element differed by 0.01 e in the median, and by about 0.3 e at most, in perchlorates, where our DFT code's match a calculation with all the electrons."}, "notes": ["A Bader charge is not an oxidation state: in a salt it's usually smaller, and in an alloy it also counts how the atoms share the space.", "Our own script averages the atoms' charges, and gives any maximum of the density on a bond between two like atoms of a non-metal or metalloid to those atoms.", "Electrons between the atoms, as in an electride, count as an atom's unless the density has a maximum there.", "The values leave out spin–orbit coupling.", "The remaining notes are on the crystal's structure and ground state.", "Nearly all the compounds of Cm from which the hull is built are copies of like elements' compounds, so a missing competing phase is likelier than usual.", "r²SCAN can choose the wrong magnetic order in a metal."], "values": {"mean_charges_e": {"Cm": 1.47, "Pt": -0.74}, "mean_basin_volumes_Å3": {"Cm": 18.6, "Pt": 19.3}}, "structure": {"origin_choice": 2, "cell": {"a": 7.706}, "sites": [["Cm", "8a", 0.125, 0.125, 0.125], ["Pt", "16d", 0.5, 0.5, 0.5]], "relaxed_in": "r²SCAN", "starting_structure": "a measured one from the Crystallography Open Database"}, "ground_state": {"method": "r²SCAN", "program": "our DFT code", "energy_above_hull_meV_per_atom": 0, "magnetic_order": "antiferromagnetic"}, "run_times": {"this_property": ["Our DFT code, r²SCAN single point with Bader charges (12 atoms, 512 k-points, spin-polarised): 36 s on 16 vCPUs (AMD EPYC)."]}}